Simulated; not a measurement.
{"formula": "Ni8SiB2", "space_group": "C2/m", "property": "plasma frequency and Fermi velocity", "method": {"name": "r²SCAN", "program": "The DFT code and BoltzTraP2 26.3.1", "known_error": "In our tests on 28 metals, its plasma frequencies missed the measured ones by 13% in the median and were mostly too high, most of all in the magnets Fe and FeSn, at 1.7 and 2.6 times the measured."}, "notes": ["BoltzTraP2 interpolated the bands from 1568 irreducible k-points. The sums over the Fermi surface are at 300 K, without spin–orbit coupling. The plasma frequency is Drude's, unscreened. All electrons are taken to have one mean free path λ, which isn't calculated. Correlations that make electrons heavier are left out."], "structure": {"cell": {"a": 6.241, "b": 9.211, "c": 3.868, "beta": 105.75}, "sites": [["Ni", "4g", 0, 0.2453, 0], ["Ni", "4i", 0.3862, 0, 0.1944], ["Ni", "8j", 0.1998, 0.1292, 0.5867], ["Si", "2a", 0, 0, 0], ["B", "4h", 0, 0.3164, 0.5]], "relaxed_in": "r²SCAN", "starting_structure": "a calculated one from the Alexandria database"}, "values": {"plasma_frequency_eV": 3.58, "rms_fermi_velocity_1e5_m_per_s": 2.95, "resistivity_times_mean_free_path_1e-16_ohm_m2": 12.1, "lowest_plasma_frequency_eV": 3.35, "highest_plasma_frequency_eV": 3.89, "resistivity_times_mean_free_path_along_best_axis_1e-16_ohm_m2": 10.6, "resistivity_times_mean_free_path_along_worst_axis_1e-16_ohm_m2": 13.5}, "ground_state": {"method": "r²SCAN", "program": "dft", "energy_above_hull_meV_per_atom": 57, "magnetic_order": "none"}, "notes_on_the_results": {"notes": ["The plasma frequency is 3.89 eV at 22° from [10−1], 3.47 at 6° from [101] and 3.35 along b, with a root mean square of 3.58. On their own k-mesh, these sums have 0.55 states per eV and atom at the Fermi level.", "The resistivity times λ is 10.6 × 10⁻¹⁶ Ω m² at 12° from c, 12.4 at 12° from the normal to the bc plane and 13.5 along b, with a harmonic mean of 12.1."]}, "run_times": {"this_property": ["r²SCAN single point with band energies, 6 runs (11 atoms, 441 k-points): from 12 s (bands at 214 k-points) to 27 s (bands at 784 k-points) on 16 vCPUs, summing to 1.9 min.", "BoltzTraP2, band interpolation and Boltzmann transport, 3 runs (11 atoms): from 7 s (9 bands, 214 irreducible k-points) to 14 s (8 bands, 1,568 irreducible k-points) on 4 vCPUs (AMD EPYC), summing to 28 s.", "Together these used 32 vCPU-minutes."]}}